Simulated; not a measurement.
{"formula": "Mg2Au9Zn3", "space_group": "C222", "property": "Mössbauer parameters", "of": {"nucleus": "197Au"}, "method": {"name": "r²SCAN", "program": "dft", "known_error": "Those of linear gold(I) were 11 to 38% too small, and those of square-planar gold(III) up to 1.9 mm/s off, most of all where the measured one is near zero."}, "notes": ["Spin–orbit coupling is left out, which can move the gradients at and beside Au. In our tests it moved some heavy elements' by next to nothing, and Bi's in Bi₂Se₃ by over half.", "The line was fitted to shifts from −1.47 to +2.45 mm/s, so one outside that range may be further off."], "caution": "Some of these results are doubtful; see the notes after them.", "values": {"sites": {"Au1": {"isomer_shift_mm_per_s": null, "quadrupole_splitting_mm_per_s": -0.41, "Vzz_1e21_V_per_m2": -3.56, "asymmetry": 0.69, "Vzz_axis": "along b"}, "Au2": {"isomer_shift_mm_per_s": null, "quadrupole_splitting_mm_per_s": 2.05, "Vzz_1e21_V_per_m2": 18.0, "asymmetry": 0.67, "Vzz_axis": "along c (towards a neighbouring Mg)"}, "Au3": {"isomer_shift_mm_per_s": null, "quadrupole_splitting_mm_per_s": -2.02, "Vzz_1e21_V_per_m2": -17.4, "asymmetry": 0.76, "Vzz_axis": "towards a neighbouring Au"}, "Au4": {"isomer_shift_mm_per_s": null, "quadrupole_splitting_mm_per_s": 1.86, "Vzz_1e21_V_per_m2": 17.3, "asymmetry": 0.3, "Vzz_axis": "along b (towards a neighbouring Mg)"}}}, "structure": {"cell": {"a": 5.365, "b": 9.59, "c": 9.607}, "sites": [["Mg", "4k", 0.25, 0.25, 0.2357], ["Au", "2a", 0, 0, 0], ["Au", "4k", 0.25, 0.25, 0.5265], ["Au", "4k", 0.25, 0.25, 0.9454], ["Au", "8l", 0.2478, 0.4602, 0.739], ["Zn", "2b", 0, 0.5, 0], ["Zn", "2c", 0.5, 0, 0.5], ["Zn", "2d", 0, 0, 0.5]], "relaxed_in": "r²SCAN", "starting_structure": "a guess, made by putting other elements into another crystal's structure, and relaxing or resizing it with learned potentials"}, "ground_state": {"method": "r²SCAN", "program": "dft", "energy_above_hull_meV_per_atom": 66, "magnetic_order": "none"}, "notes_on_the_results": {"notes": ["The parameters are for atoms at rest. Velocities are for the γ ray of 77.3 keV. The splitting has the sign of eQVzz, for the ground level's tabulated quadrupole moment Q of +547 mb (Stone, IAEA, INDC(NDS)-0833, 2021). A site's number counts its element's sites in the structure's order.", "At Au1 the isomer shift comes out as +0.18 mm/s.", "At Au1, a coarser mesh of k-points changes the quadrupole splitting by 0.04 mm/s.", "At Au2 the isomer shift comes out as +2.78 mm/s.", "At Au3 the isomer shift comes out as +2.22 mm/s.", "At Au4 the isomer shift comes out as +2.46 mm/s.", "By Löwdin's projections in the DFT code, Au2's d orbitals hold 9.79 electrons, and dxy + dx²−y² − (dxz + dyz)/2 − dz² is −0.03, with z along the axis of Vzz; Au3's d orbitals hold 9.80 electrons, and dxy + dx²−y² − (dxz + dyz)/2 − dz² is +0.02, with z along the axis of Vzz; Au4's d orbitals hold 9.79 electrons, and dxy + dx²−y² − (dxz + dyz)/2 − dz² is −0.02, with z along the axis of Vzz. These counts move charge from anions to cations, so they compare only between sites with like neighbours, and to about 0.03 electron. A positive imbalance makes Vzz more positive, but uneven p orbitals, which aren't counted, often outweigh it.", "The isomer shift is against a source in Pt, from the density at the nucleus by a straight line that is fitted to the measured shifts of 12 sites. It misses those by nearly a fifth of their range, so the shift isn't given as a value."]}, "run_times": {"this_property": ["r²SCAN single point with electric field gradients (14 atoms, 768 k-points): 3.5 min on 4 vCPUs (Intel Xeon).", "r²SCAN single point with electric field gradients on a coarser k-mesh as a check (14 atoms, 405 k-points): 3.9 min on 4 vCPUs (Intel Xeon).", "r²SCAN single point (14 atoms, 405 k-points): 37 s on 16 vCPUs (Intel Xeon).", "Together these used 40 vCPU-minutes."]}}